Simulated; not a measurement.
{"formula": "MgAl2S4", "space_group": "R-3m", "property": "point defect", "of": {"defect": "S vacancy", "site_is_one_of": [["S", "6c", 0, 0, 0.1224], ["S", "6c", 0, 0, 0.2957]]}, "method": {"name": "HSE06 supercell at one k-point, with the atoms held where r²SCAN+rVV10 left them after a search in PBEsol, and corrected for its size", "program": "VASP 6.6.1, with our DFT code for the band gap and the permittivities, and pydefect 0.10.1 for the correction", "known_error": "Seven anion vacancies' levels were 0.5 eV from measured ones on average."}, "notes": ["Charges from +2 to 0 were calculated, in a supercell of 49 atoms whose images lie 9.8 Å apart. There, at one mean-value k-point, away from Γ, VASP relaxed nine defect structures with PBEsol, and then, with r²SCAN+rVV10, the best at each charge that the defect held. A relaxation stops, often at its first step in the second functional, once it is predicted to gain under 4 meV more in the first or 8 meV in the second, and that gain is counted. One that runs out of steps may have up to 50 meV left. The size correction (after Kumagai and Oba) uses a static permittivity of 5.8 to 8.6 by axis.", "Only the nearest neighbours are listed, so longer bonds may be left out.", "The remaining notes are on the crystal's structure and ground state.", "The gap in r²SCAN+rVV10 is typically 20 to 30% too narrow, by our tests."], "caution": "Some of these results are doubtful; see the notes after them.", "structure": {"cell": {"a": 3.685, "c": 36.643}, "sites": [["Mg", "3a", 0, 0, 0], ["Al", "6c", 0, 0, 0.2369], ["S", "6c", 0, 0, 0.1224], ["S", "6c", 0, 0, 0.2957]], "relaxed_in": "r²SCAN+rVV10", "starting_structure": "a calculated one from the Materials Project"}, "values": {"host_band_gap_eV": 2.98, "stable_charges": [2, 0], "further_charges_may_be_stable": true, "transition_levels": [{"charges": "+2/0", "above_valence_band_eV": 1.31, "below_conduction_band_eV": 1.67}]}, "ground_state": {"method": "r²SCAN+rVV10", "program": "our DFT code", "energy_above_hull_meV_per_atom": 38, "magnetic_order": "none"}, "notes_on_the_results": {"notes": ["VASP then ran HSE06 on three of the defect's structures and on the perfect cell, with the atoms held. Those are the states that were stable in r²SCAN or might become so, and the hybrid hasn't tested any other charge. The valence-band top is the perfect cell's highest level, moved by r²SCAN's step from its k-point to the true top, and the gap of 3.0 eV is HSE06's by our DFT code.", "As the Fermi level rises through the gap, the defect's charge goes from +2 to 0. (+2/0) lies 1.31 eV above the valence-band top and 1.67 eV below the conduction-band bottom. It takes more than one electron at once, but there the charge +1 lies 0.10 eV higher, so near that a negative U isn't shown. No negative state was found to be stable in the gap.", "Counting from the valence-band top, the study from r²SCAN+rVV10's energies, in the same gap, has (+2/0) at 1.34 eV.", "At a charge of +2, one Al atom nearby moves 1.6 Å away from the site, and then has 4 S at 2.26 to 2.52 Å. At a charge of 0, its nearest Al (at first 2.16 Å away) moves about 0.75 Å inwards, and its 3 nearest Mg (at first 2.54 Å away) move about 0.05 Å outwards.", "It didn't settle on every site, so a lower one may have been missed. No run was made at a negative charge, since the search stops where PBEsol shows no level of the defect's own for more electrons, so such a state isn't ruled out.", "HSE06 often makes so wide a gap too narrow, by a few tenths of an eV or, in the widest, by over 2 eV, so levels may lie further from one edge or both than is given, and one just inside the true gap may be missed.", "The remaining notes are on the crystal's structure and ground state.", "The crystal lies 38 meV per atom above another structure of this formula, a measured one (COD 1536643) in space group Pnma."]}, "run_times": {"this_property": ["Our DFT code, r²SCAN single point, 2 runs (7 atoms): 4 s (100 k-points) and 5 s (256 k-points) on 4 vCPUs (AMD EPYC).", "Our DFT code, r²SCAN single point with band energies, 2 runs (7 atoms, 100 k-points): 4 s (bands at 19 k-points) and 5 s (bands at 59 k-points) on 4 vCPUs (AMD EPYC).", "Our DFT code, HSE06 single point with band energies (7 atoms, 100 k-points, bands at 2 k-points): 28 s on 16 vCPUs (AMD EPYC).", "Our DFT code, r²SCAN single point with band energies (7 atoms, 128 k-points, bands at 4 k-points): 8 s on 4 vCPUs (AMD EPYC).", "Our DFT code, r²SCAN DFPT Γ-point phonons, permittivity and Born charges with their ground state (7 atoms, 121 k-points, further k-points of its own for the field's response): 15 s on 16 vCPUs (AMD EPYC).", "pydefect, finite-size charge corrections, 9 runs: 2 to 3 s each on 4 vCPUs, summing to 19 s.", "Its runs, timed or not, include those on the perfect crystal, and the semilocal search for the defect's structures."]}}